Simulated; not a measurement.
{"material": "amorphous SiO₂/largely crystalline HfO₂ with an oxide layer of 50% Ce and 50% Zr", "family": "dipole layers between amorphous silica and largely crystalline hafnia", "design": {"dopant": "Ce", "codopant": "Zr", "share": 50}, "added_cations_1e14_per_cm2": {"Ce": 3.63, "Zr": 3.63}, "method": "Learned potentials made this structure. NEP89 quenched the two films, and PET-MAD relaxed them, and then, with every mass set to 25 u, melted the middle of the stack at 5000 K, held it at 3200 K for 4.5 ps, cooled it to 1400 K in 9 ps and then to 100 K, and relaxed it. r²SCAN at 500 eV (PAW, Γ point, dipole correction) then relaxed it for up to 12 steps, towards 0.12 eV/Å. Atoms tagged 0 stayed where the potentials put them, and those tagged 2 moved as one body. The undoped stacks' and crystalline oxides' values were calculated beforehand in the DFT code, with the same PAW files. A threshold shift is the vacuum step of a blank, which is the same stack with a layer of HfO₂, less this stack's.", "check_against_measurements": "This method missed its check: for six elements, differences between mean shifts were 0.32 V off, where 0.25 was allowed and predicting no change gives 0.44. That supports a large change's direction, and not its size. The other quantities are unchecked. No measured shift was compared for Ce. No measured shift was compared for Zr.", "limits": "There is no silicon channel, gate metal or fixed charge, and the layer was put at the interface by hand. The potentials have no explicit long-range electrostatics. PET-MAD's energies favour large dipoles more than r²SCAN's do, so it probably exaggerates differences between layers. The slab's free faces can set its gap. The melt's height is fixed by an assumed volume for each oxide, which the added thickness mostly repeats.", "note": "This is one small glass. Its step scatters from glass to glass by 0.6 to 1.2 V, depending on the layer, so only the mean of many is a prediction. A state's shares are as the DFT code divides it among the atoms, and another division would give other shares.", "zero_of_the_shifts": "The blank only adds HfO₂ to HfO₂, which should shift nothing, yet its vacuum step lies 0.26 ± 0.05 V from that of the stack with no layer, for an unknown cause. So the zero of these shifts is unsure by about that much, and those from the blank were mostly more negative than the measured ones.", "threshold_shift_of_all_cells_V": {"mean": -0.404, "standard_error": 0.06, "cells": 124, "mean_from_the_stack_with_no_layer": -0.144}, "r2SCAN": {"vacuum_step_hafnia_less_silica_eV": -1.08, "slab_gap_eV": 1.108, "highest_filled_state_shares": {"Si": 0.0, "O": 0.95, "Hf": 0.05, "Zr": 0.0, "Ce": 0.0}, "lowest_empty_state_shares": {"Si": 0.0, "O": 0.03, "Hf": 0.0, "Zr": 0.0, "Ce": 0.97}, "threshold_shift_V": -0.312, "largest_force_left_eV_per_angstrom": 0.094, "dopants": {"Ce": {"effective_coordination_number": 4.27, "oxygen_bond_angstrom": 2.163, "share_of_its_oxygens_on_Si": 0.22, "share_of_its_oxygens_on_Hf": 0.72}, "Zr": {"effective_coordination_number": 5.22, "oxygen_bond_angstrom": 2.051, "share_of_its_oxygens_on_Si": 0.41, "share_of_its_oxygens_on_Hf": 0.59}}, "Si_O_Si_bridges": 39, "oxygens_on_one_Si": 17, "O_O_bonds": 0}, "structure_from_the_learned_potentials": {"cell_angstrom": [10.5, 10.5, 29.0], "elements": "Si O O O O O O O O O Si Si O Si O O O O O Si O O Si Si Si O O Si O O O O O Si Si Si Si O O O Si O Si O O Si O Si O O O O O O O Si Si O O Si O Si Si O O Si O O O O O Si Hf Hf O Hf Hf O O O Hf O Hf O O O O O O O O O O O Hf Hf O O O O O O O O O O O Hf O O O Hf O Hf Hf O Hf O O Hf O Hf Hf O O Hf O O Hf O O Hf Hf O Hf O O O Hf O Hf O O Hf O O O Zr O Zr O O O O O Ce O O O O Ce Ce Ce Zr Zr O O O", "tags": "010010000000111110100001100110100011110101010110101010110010011000011110111212122212222222211122112221121221121212111212122211122111212111121221111111111111111111111111", "positions_angstrom": [[1.001, 0.464, 6.017], [0.642, 9.048, 9.644], [0.733, 9.462, 5.39], [10.414, 1.648, 5.676], [5.586, 7.356, 17.896], [9.079, 9.995, 8.354], [3.467, 5.588, 7.229], [7.79, 6.24, 5.029], [2.524, 7.428, 5.404], [0.857, 7.606, 7.342], [3.625, 1.691, 6.481], [9.263, 5.832, 5.612], [8.446, 7.303, 17.608], [4.684, 2.503, 11.391], [7.028, 0.773, 13.475], [1.682, 5.162, 11.458], [9.601, 5.305, 11.939], [1.061, 4.887, 7.579], [9.927, 9.85, 11.839], [0.24, 6.236, 7.972], [2.949, 3.075, 6.968], [9.174, 3.035, 7.709], [0.988, 7.881, 5.74], [0.321, 6.003, 11.178], [3.145, 5.142, 10.774], [4.939, 6.402, 5.081], [7.831, 2.153, 5.651], [10.073, 0.972, 11.464], [0.084, 6.214, 9.572], [4.55, 7.909, 7.161], [4.731, 1.665, 9.974], [6.599, 3.22, 7.709], [0.977, 0.293, 7.623], [2.572, 4.368, 7.842], [7.492, 2.078, 12.542], [0.071, 10.339, 8.863], [0.756, 8.978, 11.27], [7.54, 9.185, 10.273], [10.41, 6.859, 5.019], [5.425, 8.299, 11.884], [3.802, 6.824, 6.196], [7.954, 3.913, 10.096], [9.294, 2.764, 6.085], [8.112, 7.34, 13.37], [5.089, 1.95, 5.813], [4.728, 7.944, 10.469], [2.924, 4.338, 9.375], [7.906, 3.385, 8.686], [8.551, 1.503, 11.495], [3.947, 0.714, 7.714], [0.589, 1.648, 12.478], [9.305, 6.053, 7.236], [0.036, 1.083, 9.913], [6.349, 5.993, 7.191], [3.595, 6.736, 10.685], [5.745, 4.875, 15.271], [7.565, 9.588, 8.685], [6.233, 4.165, 5.254], [0.542, 7.487, 11.793], [6.339, 5.727, 5.584], [6.504, 0.295, 8.459], [4.899, 0.366, 8.995], [9.363, 10.369, 16.487], [2.498, 0.951, 5.569], [7.126, 8.416, 7.666], [6.422, 2.822, 6.122], [9.533, 4.225, 5.36], [8.585, 1.293, 16.426], [5.725, 7.136, 9.465], [4.225, 5.248, 15.791], [4.475, 9.42, 9.695], [5.906, 7.376, 7.896], [1.909, 3.346, 19.635], [9.04, 3.335, 19.677], [0.422, 0.251, 16.714], [8.909, 7.083, 23.552], [5.071, 8.984, 16.573], [1.905, 8.337, 21.968], [5.186, 1.389, 19.651], [1.908, 0.362, 22.162], [3.658, 9.749, 22.451], [5.408, 8.337, 21.97], [8.104, 7.497, 15.543], [0.161, 5.933, 23.975], [3.658, 3.126, 23.922], [8.908, 5.61, 22.166], [0.158, 8.373, 23.924], [5.406, 3.086, 21.966], [7.154, 3.125, 23.922], [7.157, 8.375, 23.927], [3.659, 0.686, 23.976], [0.16, 7.165, 19.389], [3.347, 2.496, 18.144], [6.816, 5.624, 16.268], [3.658, 4.498, 22.451], [0.158, 9.748, 22.454], [5.292, 9.691, 18.477], [4.134, 4.053, 11.461], [0.159, 3.124, 23.92], [7.157, 0.686, 23.981], [1.908, 3.088, 21.966], [7.193, 9.538, 20.246], [0.212, 4.274, 20.376], [3.659, 5.935, 23.978], [7.218, 7.055, 19.904], [8.907, 8.337, 21.97], [5.41, 0.362, 22.162], [3.845, 6.124, 17.692], [7.062, 2.739, 18.447], [5.407, 5.612, 22.163], [3.655, 9.537, 20.367], [7.158, 9.748, 22.456], [3.53, 10.398, 16.76], [1.91, 7.082, 23.55], [5.416, 3.351, 19.79], [5.702, 3.232, 15.467], [8.33, 5.197, 13.432], [8.907, 0.361, 22.167], [2.077, 9.663, 14.388], [5.409, 1.833, 23.55], [7.193, 4.32, 20.316], [8.908, 1.833, 23.551], [5.407, 7.083, 23.552], [7.156, 5.936, 23.976], [1.932, 1.283, 19.789], [3.554, 0.479, 18.743], [6.135, 0.324, 16.372], [0.159, 0.685, 23.977], [1.909, 1.834, 23.549], [1.83, 9.559, 18.456], [5.268, 4.854, 18.413], [1.817, 8.191, 19.908], [7.156, 4.499, 22.451], [9.05, 9.791, 18.05], [0.159, 4.498, 22.45], [3.643, 4.15, 20.377], [8.996, 1.328, 19.677], [9.158, 5.764, 15.109], [0.265, 0.62, 18.86], [1.911, 5.612, 22.159], [8.924, 8.228, 19.593], [3.654, 8.376, 23.921], [8.907, 3.087, 21.967], [5.408, 8.225, 19.852], [6.225, 2.692, 11.828], [1.054, 4.413, 15.736], [6.33, 8.299, 15.225], [6.957, 1.709, 15.308], [3.393, 7.783, 16.544], [1.848, 9.174, 16.21], [8.98, 9.332, 15.351], [8.081, 3.087, 13.678], [2.395, 1.906, 14.82], [8.925, 4.74, 18.215], [0.272, 2.65, 18.451], [2.763, 3.294, 16.123], [2.211, 4.962, 18.09], [3.523, 7.127, 19.506], [0.047, 9.579, 20.326], [2.065, 9.76, 11.703], [0.129, 5.71, 17.07], [7.357, 9.022, 12.373], [7.097, 0.687, 18.626], [2.26, 0.717, 13.132], [7.155, 5.713, 18.317], [0.562, 7.614, 16.399], [3.902, 1.581, 12.434], [6.32, 5.241, 13.813]]}, "structure_after_r2SCAN": {"cell_angstrom": [10.5, 10.5, 29.0], "elements": "Si O O O O O O O O O Si Si O Si O O O O O Si O O Si Si Si O O Si O O O O O Si Si Si Si O O O Si O Si O O Si O Si O O O O O O O Si Si O O Si O Si Si O O Si O O O O O Si Hf Hf O Hf Hf O O O Hf O Hf O O O O O O O O O O O Hf Hf O O O O O O O O O O O Hf O O O Hf O Hf Hf O Hf O O Hf O Hf Hf O O Hf O O Hf O O Hf Hf O Hf O O O Hf O Hf O O Hf O O O Zr O Zr O O O O O Ce O O O O Ce Ce Ce Zr Zr O O O", "tags": "010010000000111110100001100110100011110101010110101010110010011000011110111212122212222222211122112221121221121212111212122211122111212111121221111111111111111111111111", "positions_angstrom": [[1.001, 0.464, 6.017], [0.672, 9.101, 9.674], [0.733, 9.462, 5.39], [10.414, 1.648, 5.676], [5.706, 7.678, 18.017], [9.079, 9.995, 8.354], [3.467, 5.588, 7.229], [7.79, 6.24, 5.029], [2.524, 7.428, 5.404], [0.857, 7.606, 7.342], [3.625, 1.691, 6.481], [9.263, 5.832, 5.612], [8.556, 7.574, 17.679], [4.71, 2.537, 11.375], [7.075, 0.927, 13.59], [1.692, 5.182, 11.464], [9.607, 5.435, 11.952], [1.061, 4.887, 7.579], [9.934, 9.881, 11.856], [0.24, 6.236, 7.972], [2.949, 3.075, 6.968], [9.174, 3.035, 7.709], [0.988, 7.881, 5.74], [0.358, 6.067, 11.178], [3.151, 5.163, 10.766], [4.939, 6.402, 5.081], [7.831, 2.153, 5.651], [10.052, 1.003, 11.478], [0.106, 6.258, 9.575], [4.55, 7.909, 7.161], [4.785, 1.697, 9.961], [6.599, 3.22, 7.709], [0.977, 0.293, 7.623], [2.572, 4.368, 7.842], [7.516, 2.184, 12.584], [0.068, 10.361, 8.871], [0.79, 9.042, 11.301], [7.534, 9.21, 10.282], [10.41, 6.859, 5.019], [5.455, 8.324, 11.876], [3.802, 6.824, 6.196], [7.975, 3.876, 10.109], [9.294, 2.764, 6.085], [8.133, 7.521, 13.416], [5.089, 1.95, 5.813], [4.735, 7.965, 10.466], [2.922, 4.346, 9.378], [7.906, 3.385, 8.686], [8.513, 1.486, 11.546], [3.947, 0.714, 7.714], [0.539, 1.716, 12.498], [9.305, 6.053, 7.236], [-0.003, 1.109, 9.919], [6.349, 5.993, 7.191], [3.601, 6.758, 10.682], [5.864, 5.117, 15.42], [7.565, 9.588, 8.685], [6.233, 4.165, 5.254], [0.632, 7.538, 11.804], [6.339, 5.727, 5.584], [6.504, 0.295, 8.459], [4.907, 0.384, 8.991], [9.471, 10.568, 16.602], [2.498, 0.951, 5.569], [7.126, 8.416, 7.666], [6.422, 2.822, 6.122], [9.533, 4.225, 5.36], [8.73, 1.516, 16.493], [5.73, 7.151, 9.468], [4.332, 5.46, 15.906], [4.479, 9.443, 9.703], [5.906, 7.376, 7.896], [2.013, 3.67, 19.724], [9.14, 3.643, 19.798], [0.527, 0.47, 16.812], [9.018, 7.43, 23.658], [5.201, 9.293, 16.672], [2.014, 8.685, 22.074], [5.261, 1.736, 19.736], [2.017, 0.71, 22.268], [3.767, 10.097, 22.557], [5.517, 8.685, 22.076], [8.123, 7.679, 15.636], [0.27, 6.281, 24.081], [3.767, 3.474, 24.028], [9.017, 5.958, 22.272], [0.267, 8.72, 24.03], [5.515, 3.434, 22.072], [7.263, 3.473, 24.028], [7.266, 8.723, 24.033], [3.768, 1.034, 24.082], [0.251, 7.485, 19.562], [3.395, 2.784, 18.198], [6.887, 5.964, 16.382], [3.767, 4.846, 22.557], [0.267, 10.095, 22.56], [5.383, 10.018, 18.58], [4.152, 4.084, 11.451], [0.268, 3.472, 24.026], [7.266, 1.033, 24.087], [2.017, 3.435, 22.072], [7.28, 9.887, 20.359], [0.318, 4.6, 20.466], [3.768, 6.283, 24.084], [7.33, 7.403, 20.025], [9.016, 8.685, 22.076], [5.519, 0.709, 22.268], [3.948, 6.418, 17.791], [7.202, 3.044, 18.621], [5.516, 5.96, 22.269], [3.761, 9.874, 20.473], [7.266, 10.096, 22.562], [3.641, 10.697, 16.832], [2.018, 7.43, 23.656], [5.526, 3.684, 19.91], [5.927, 3.492, 15.674], [8.403, 5.371, 13.499], [9.016, 0.709, 22.273], [2.122, 9.886, 14.49], [5.518, 2.181, 23.656], [7.296, 4.69, 20.42], [9.017, 2.181, 23.657], [5.516, 7.431, 23.658], [7.265, 6.284, 24.082], [2.026, 1.607, 19.89], [3.65, 0.8, 18.827], [6.274, 0.609, 16.498], [0.268, 1.033, 24.082], [2.018, 2.182, 23.655], [1.959, 9.869, 18.554], [5.378, 5.162, 18.506], [1.915, 8.519, 20.022], [7.266, 4.846, 22.557], [9.136, 10.069, 18.177], [0.268, 4.846, 22.556], [3.744, 4.475, 20.468], [9.12, 1.638, 19.783], [9.23, 5.962, 15.168], [0.372, 0.947, 18.946], [2.02, 5.96, 22.265], [9.045, 8.545, 19.73], [3.763, 8.724, 24.027], [9.016, 3.435, 22.073], [5.499, 8.566, 19.96], [6.228, 2.746, 11.871], [1.121, 4.571, 15.837], [6.408, 8.597, 15.268], [7.124, 1.937, 15.381], [3.561, 8.069, 16.612], [1.98, 9.412, 16.335], [9.092, 9.483, 15.511], [8.137, 3.244, 13.658], [2.532, 2.178, 14.74], [8.992, 5.033, 18.323], [0.365, 2.975, 18.534], [2.865, 3.516, 16.136], [2.308, 5.271, 18.158], [3.619, 7.46, 19.585], [0.174, 9.92, 20.427], [2.065, 9.859, 11.764], [0.217, 5.895, 17.174], [7.34, 9.14, 12.389], [7.196, 0.994, 18.756], [2.253, 0.865, 13.165], [7.252, 6.053, 18.464], [0.8, 7.802, 16.627], [3.93, 1.588, 12.392], [6.414, 5.432, 13.939]]}, "run_times": ["melt and quench of 2 cells with the learned potential PET-MAD, 64 runs (168 atoms): 3,961 to 6,236 s each on 4 vCPUs (AMD EPYC, Intel Xeon).", "r²SCAN relaxation, 126 runs (168 atoms): 419 to 7,261 s each on 16 vCPUs (AMD EPYC, Intel Xeon).", "HSE06 single point, 4 runs (168 atoms): 572 to 2,660 s each on 16 vCPUs (AMD EPYC, Intel Xeon).", "r²SCAN relaxation, with no result as it passed its time limit: 21,604 s on 16 vCPUs (AMD EPYC)."]}